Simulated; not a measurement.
{"formula": "Co3Ni2Pt2", "space_group": "C2/m", "property": "magnetocrystalline anisotropy and orbital moments", "method": {"name": "r²SCAN with spin–orbit coupling, in the projected form, by second variation, summed by tetrahedra, without the spins' canting", "program": "dft", "known_error": "On 20 ferromagnetic metals in our tests, given their measured structures and orders, it had the measured easy direction for 16 and the anisotropy constant within a factor of two for 10, but another order can reverse its sign. r²SCAN has no unique form for spins that can tilt. On 60 random magnets with small cells, in the DFT code but with smearing, older PAW data and coarser k-meshes, the spin–orbit part in its multicollinear form, which we trust less, differed from the projected form's by a median of 21%, and had the other sign for 6."}, "notes": ["The anisotropy field is 2K/M, the magnetic hardness is √(K/μ₀M²), and the bound on the energy product is for a coercivity as large as that field.", "With so heavy an element, second variation can be a third off a self-consistent result.", "The anisotropy is for 0 K, and includes the dipolar energy. We haven't tested the orbital moments against measurements.", "An element's sites are numbered as they come in the structure.", "The remaining notes are on the crystal's structure and ground state.", "r²SCAN puts the magnetic metals Cr, Fe and Co too low in energy beside many of their compounds, so one that has been made can seem unstable, most of all where that element is among its competing phases.", "r²SCAN can give a metal moments that are too large, or that the real one lacks, and can choose the wrong order."], "structure": {"cell": {"a": 8.149, "b": 3.624, "c": 5.823, "beta": 97.54}, "sites": [["Co", "2a", 0, 0, 0], ["Co", "4i", 0.2846, 0, 0.8641], ["Ni", "4i", 0.1477, 0, 0.4254], ["Pt", "4i", 0.4287, 0, 0.2802]], "relaxed_in": "r²SCAN", "starting_structure": "a calculated one from the Alexandria database"}, "values": {"anisotropy_constant_MJ_per_m3": 3.59, "anisotropy_energy_meV_per_magnetic_atom": 0.38, "easy_axis": "[1 0 0.09]", "hard_axis": "b", "direction_is_clear_of_the_k_point_error": true, "anisotropy_field_T": 8.2, "magnetic_hardness_parameter": 1.93, "bound_on_the_energy_product_kJ_per_m3": 242, "spin_magnetisation_T": 1.1, "orbital_moments_μB": {"spins along [1 0 0.09]": {"Co1": 0.049, "Co2": 0.076, "Ni": 0.042, "Pt": 0.086}, "spins along [0.05 0 1]": {"Co1": 0.076, "Co2": 0.074, "Ni": 0.035, "Pt": 0.105}}}, "ground_state": {"method": "r²SCAN", "program": "dft", "energy_above_hull_meV_per_atom": 36, "magnetic_order": "ferromagnetic"}, "notes_on_the_results": {"notes": ["Spin–orbit coupling is added to the collinear state by second variation. In r²SCAN the spin moments within atomic spheres are Co1 2.02, Co2 2.10, Ni 0.82, Pt 0.37 μB. The magnetic atoms are taken to be those of Co1, Co2 and Ni.", "The easiest direction is [1 0 0.09]. Spins along [0.05 0 1] cost 0.382 meV per magnetic atom more, and along b, the hardest, 0.558. The barrier between the first two is K = 3.59 MJ/m³, to within about 0.07 from the k-points and how they are summed.", "In meV per magnetic atom, the energy along [0.05 0 1] less that along [1 0 0.09] is made of +0.365 from spin–orbit coupling in second variation with smearing, +0.009 from removing the smearing and +0.008 from the dipolar fields between the atoms (without a sample's shape). Half the change in each element's spin–orbit energy is Co −0.213, Ni +0.026, Pt +0.597. That splits what two elements cause together equally between them, and would add up to the first part if second order were exact.", "Orbital moments are means over a site's atoms, projected on orthogonalised (Löwdin) atomic orbitals, in second variation, and positive where parallel to the atom's spin.", "The dipolar part is summed over the spin density of the run without spin–orbit coupling. It leaves out each atom's field on itself, taking an atom to be all the points that lie nearest to it.", "In its projected form, r²SCAN sees the spin density only along the direction that is being tested, so a tilt of the spins away from that direction has no exchange field. Symmetry lets the spins cant when they lie along some of these directions. The projected form leaves out the energy of that canting, which can exceed the whole anisotropy, and reverse its sign.", "The finest k-mesh has 12,960 points. The directions' energies are summed on it by tetrahedra, which have no smearing but converge more slowly with the k-mesh. The density, the spin and orbital moments and the elements' shares have a Gaussian smearing of 0.1 eV. The PAW data and the cutoff, of 627 eV, are the defaults of the DFT code."]}, "run_times": {"this_property": ["r²SCAN single point (7 atoms, 480 k-points, spin-polarised): 70 s on 8 vCPUs (Intel Xeon).", "NumPy and SciPy, dipolar sum over the spin density: 4 s on 8 vCPUs (Intel Xeon).", "r²SCAN single point with force-theorem magnetic anisotropy, continued from the converged state, 2 runs (7 atoms, 480 k-points, spin-polarised): 13 min (3,840-point k-mesh for the non-self-consistent bands) and 28 min (12,960-point k-mesh for the non-self-consistent bands) on 8 vCPUs (Intel Xeon).", "Together these used 5.6 vCPU-hours."]}}